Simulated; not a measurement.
{"formula": "Ba8P5", "space_group": "C2/m", "property": "magnetic ground state among collinear orders", "method": {"name": "r²SCAN+rVV10", "program": "dft", "known_error": "On metals with no moment on V to Ni or in an f shell in our tests, it told rightly whether a magnet has a net moment or is an antiferromagnet in 4 of 7, gave moments to 7 of 18 that have no magnetic order, and made weak magnets' moments several times too large. Its competing phases and elements may have used any of our builds. Put on one zero, their energies agreed within 0.13 meV per atom in nine of ten, but about one magnetic run in fifty ended in another state."}, "notes": ["The polarisation is averaged over about 0.1 eV."], "caution": "Some of these results are doubtful; see the notes after them.", "values": {"magnetic_order": "ferromagnetic", "kind_of_order_is_decided_in_this_method": false, "net_moment_μB_per_formula_unit": 0.96, "magnetisation_T": 0.02, "spin_polarisation_at_fermi_level_percent": 85, "list_of_orders": [{"order": "parallel spins", "energy_meV_per_magnetic_atom": 0}, {"order": "no moments", "energy_meV_per_magnetic_atom": 10.4}]}, "structure": {"cell": {"a": 15.108, "b": 9.333, "c": 10.715, "beta": 131.1}, "sites": [["Ba", "4i", 0.004, 0, 0.6996], ["Ba", "4i", 0.4637, 0, 0.6657], ["Ba", "8j", 0.2224, 0.2186, 0.1684], ["P", "2a", 0, 0, 0], ["P", "4h", 0, 0.2631, 0.5], ["P", "4i", 0.2856, 0, -0.0006]], "relaxed_in": "r²SCAN+rVV10", "starting_structure": "a calculated one from the Alexandria database"}, "ground_state": {"method": "r²SCAN+rVV10", "program": "dft", "energy_above_hull_meV_per_atom": 98}, "notes_on_the_results": {"notes": ["By their coarse meshes of k-points, the list's energies can be several meV off.", "The magnetic order is undecided, since a rougher run with opposed spins, which are slight within the atomic spheres, ended near or below parallel spins and wasn't followed up. The values are for the lowest of the other states. The moment lies between the atoms. DFT often gives a metal weak moments that the real one lacks, so this one's may not be real.", "No state is clearly lower than this one, of those found from seven collinear starts. The list's distances and energies, per magnetic atom, are from rougher runs with fewer k-points, on the structure relaxed from parallel spins. With the two compared states relaxed and with the full k-points, the best other state lies 10.0 meV per magnetic atom higher. Most of the moment lies outside the spheres of the atoms that count as magnetic, so these energies aren't couplings between those atoms' spins. One rougher run, whose opposed spins are slight within the atomic spheres, ended 1.4 meV per magnetic atom below parallel spins, and isn't counted among the other states. So parallel spins may lead by less or not at all. The atoms that count as magnetic here are half of the Ba and all of the P.", "It isn't a half-metal: the minority spin has a gap of 0.54 eV, but the Fermi level lies 0.15 eV above it."]}}